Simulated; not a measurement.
{"formula": "Cs4CaMg3F12", "space_group": "R-3m", "property": "electric field gradients and quadrupole couplings", "method": {"name": "r²SCAN", "program": "dft", "known_error": "In our tests on 74 crystals, 83 quadrupole couplings of various elements lay typically 10% from the measured ones, and within 25% four times in five, though small ones can be far off."}, "notes": ["The gradients are for atoms at rest. Vzz is the tensor's principal value of largest size. A coupling is the size of eQVzz/h, for the isotope's tabulated quadrupole moment Q (Stone, IAEA, INDC(NDS)-0833, 2021). A site's number counts its element's sites in the structure's order.", "The remaining notes are on the crystal's structure and ground state.", "The gap of a halide in r²SCAN is typically 25 to 35% too narrow, by our tests."], "structure": {"cell": {"a": 6.236, "c": 29.892}, "sites": [["Cs", "6c", 0, 0, 0.1313], ["Cs", "6c", 0, 0, 0.2835], ["Ca", "3a", 0, 0, 0], ["Mg", "3b", 0, 0, 0.5], ["Mg", "6c", 0, 0, 0.409], ["F", "18h", 0.1383, 0.8617, 0.4565], ["F", "18h", 0.1573, 0.8427, 0.6246]], "relaxed_in": "r²SCAN", "starting_structure": "a measured one from the Crystallography Open Database"}, "values": {"sites": {"Cs1": {"Vzz_1e21_V_per_m2": 3.8, "asymmetry": 0.0, "isotope": "133Cs", "quadrupole_coupling_size_MHz": 0.315, "highest_NQR_line_MHz": 0.068}, "Cs2": {"Vzz_1e21_V_per_m2": 0.39, "asymmetry": 0.0, "isotope": "133Cs", "quadrupole_coupling_size_MHz": 0.032, "highest_NQR_line_MHz": 0.007}, "Ca": {"Vzz_1e21_V_per_m2": 1.13, "asymmetry": 0.0, "isotope": "43Ca", "quadrupole_coupling_size_MHz": 1.11, "highest_NQR_line_MHz": 0.238}, "Mg1": {"Vzz_1e21_V_per_m2": -1.08, "asymmetry": 0.0, "Vzz_axis": "along c", "isotope": "25Mg", "quadrupole_coupling_size_MHz": 5.2, "highest_NQR_line_MHz": 1.56}, "Mg2": {"Vzz_1e21_V_per_m2": -0.028, "asymmetry": 0.0, "Vzz_axis": "along c", "isotope": "25Mg", "quadrupole_coupling_size_MHz": 0.136, "highest_NQR_line_MHz": 0.041}, "F1": {"Vzz_1e21_V_per_m2": -2.59, "asymmetry": 0.51}, "F2": {"Vzz_1e21_V_per_m2": 3.54, "asymmetry": 0.05}}}, "ground_state": {"method": "r²SCAN", "program": "dft", "energy_above_hull_meV_per_atom": 0, "magnetic_order": "none"}, "run_times": {"this_property": ["r²SCAN single point with electric field gradients (20 atoms, 108 k-points): 13 s on 4 vCPUs (AMD EPYC)."]}}